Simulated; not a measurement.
{"formula": "CeUBr2Cl4", "space_group": "Pm", "property": "magnetic ground state among collinear orders", "method": {"name": "r²SCAN+U (U = 1 eV on Ce and 1 eV on uranium)", "program": "dft", "known_error": "On oxides and halides of Ce and uranium we have tested it on only two measured magnets, which are too few to give its error."}, "notes": ["The moments are spins alone, and a site's is that within a sphere whose radius is about 0.4 of its atom's shortest bond.", "The values with spin–orbit coupling rest on a further run, with no atom moved and the spins started along c. All the others leave it out. A small change in Ce's spin doesn't show that the coupling matters little.", "The moments on uranium are the spins alone, without the orbital moment, which opposes the spin and is usually as large or larger. The real moments on uranium, and their order, may be quite different, or they may vanish.", "In our tests on UO₂, CeO₂ and CeF₃, the gap in r²SCAN+U was about 1 to 3 eV too narrow (against the measured gaps in Chen and Kaltsoyannis, J. Phys. Chem. C 126, 11426, 2022; Lukens et al., Chemical Science, 2023; and Itoh et al., Journal of Luminescence, 2009).", "With spin–orbit coupling a gap in r²SCAN+U is usually too narrow, so it needn't be nearer the real one than the gap without."], "caution": "Some of these results are doubtful; see the notes after them.", "structure": {"cell": {"a": 7.446, "b": 4.367, "c": 7.7, "beta": 117.05}, "sites": [["Ce", "1a", 0, 0, 0], ["U", "1b", 0.344, 0.5, 0.6736], ["Br", "1a", 0.3863, 0, 0.4122], ["Br", "1b", 0.9542, 0.5, 0.2581], ["Cl", "1a", 0.0708, 0, 0.6509], ["Cl", "1a", 0.5731, 0, 0.9336], ["Cl", "1b", 0.2693, 0.5, 0.0201], ["Cl", "1b", 0.7654, 0.5, 0.7393]], "relaxed_in": "r²SCAN+U (U = 1 eV on Ce and 1 eV on uranium)", "starting_structure": "a calculated one from the Open Quantum Materials Database"}, "values": {"magnetic_order": "antiferromagnetic", "kind_of_order_is_decided_in_this_method": false, "net_moment_μB_per_formula_unit": 0.0, "site_moments_μB": {"Ce": [0.99, -0.99], "U": [2.77, -2.77]}, "with_spin_orbit": {"sizes_of_spin_moments_μB": {"Ce": 0.98, "U": 2.66}}, "without_it_on_the_same_k_points": {"sizes_of_spin_moments_μB": {"Ce": 0.99, "U": 2.77}}, "list_of_orders": [{"order": "the ground state's order (spins opposed in all of the U–U pairs at 4.37 Å, all at 7.45 Å, half of the Ce–U pairs at 4.85 Å and half at 5.11 Å)", "energy_meV_per_magnetic_atom": -0.5}, {"order": "spins opposed in all of the U–U pairs at 4.37 Å, none at 7.45 Å, half of the Ce–U pairs at 4.85 Å and half at 5.11 Å", "energy_meV_per_magnetic_atom": -0.4}, {"order": "parallel spins", "energy_meV_per_magnetic_atom": 0}, {"order": "Ce opposed to U (spins opposed in none of the U–U pairs at 4.37 Å, none at 7.45 Å, all of the Ce–U pairs at 4.85 Å and all at 5.11 Å)", "energy_meV_per_magnetic_atom": 1.6}]}, "ground_state": {"method": "r²SCAN+U", "program": "dft", "energy_above_hull_meV_per_atom": 0}, "notes_on_the_results": {"notes": ["By their coarse meshes of k-points, the list's energies can be several meV off.", "The magnetic order is undecided, since the lowest states are too close to rank with confidence. One of them has a net moment of 4.0 μB per formula unit, and the values are for another. U spins are opposed in all of the U–U pairs at 4.37 Å. Ce spins are opposed in all of the Ce–Ce pairs at 4.37 Å. The spins form alternating (110) layers, 3.6 Å apart.", "This is the lowest state found from 12 collinear starts. The list's distances and energies, per Ce or U atom, are from rougher runs with fewer k-points, on the structure relaxed from parallel spins. With the full k-points, and relaxed only where that promised a gain, this state lies 0.3 meV per Ce or U atom below parallel spins. Relaxing this order promised next to no gain, so its structure is the one to which the parallel start relaxed. The gap depends on the order: in r²SCAN+U and on the same k-points, another state, with a net moment of 4.0 μB per formula unit, has a gap that is 0.06 eV narrower. The list leaves out further states, from +0.3 up.", "The electrons with a U may settle in several states, and this is the lowest that a search found in this cell. The orbitals with a U have less symmetry than the starting structure, and the atoms were free to follow. The moment on Ce is the spin alone, without the orbital moment, which opposes the spin and is usually larger. A run that starts from free atoms' orbitals, with high parallel spins, ends instead in another insulating state. That lies 19 meV per atom above the lowest state that a search of the orbitals finds, with both on a starting guess that a learned potential had relaxed and DFT hadn't."]}}